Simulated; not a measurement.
{"step": "Ni(tmeda)Cl2* → Ni(CH3N(CH2)CH2CH2N(CH3)CH3)Cl2* + H*", "covered_by": "N(CH3)2*, 4 in the cell, or 2.6 a nm²", "abbreviations": {"tmeda": "tetramethylethylenediamine, C6H16N2"}, "face": "NiSi(111)", "about": "Part of a network of reactions for the thermal atomic layer deposition of NiSi on itself. The slab was cut from the crystal at rev-vdW-DF2's lattice (a = 5.156, b = 3.364, c = 5.600 Å), and is 8.2 Å thick, with its lowest 57% of atoms held and Ni and Si outermost. In rev-vdW-DF2 it had the lowest surface energy, by only 1 to 3%, of 39 endings of 9 low-index faces that aren't polar, each in its smallest cell, at chemical potentials midway between those of the film's equilibria with its two neighbouring solids. In rev-vdW-DF2's tests of this slab with Cl, CO and an adatom, a finer k-mesh than the energies' moved an energy of adsorption by up to 0.01 eV (0.8%), a wider cell (where the site was the same) by 0.009 eV (0.7%), and more held layers by 0.03 eV (2.3%), where the percentages are of those energies' mean size.", "method": "Plane-wave PAW DFT in our DFT code. rev-vdW-DF2 made the structures and vibrations, from starts that learned potentials proposed, and r²SCAN+rVV10, optB88-vdW and RPBE are single points on those structures. optB88-vdW is close kin to rev-vdW-DF2, so their agreement shows little. RPBE has no dispersion, so it binds large fragments too weakly, to the slab and to each other. A star marks what is adsorbed. Energies are electronic, with no zero-point energy unless they say so. PET-MAD ran with D3 dispersion. The slab is Ni56Si64, with its lowest 68 atoms held, in a cell of 1.54 nm² by 27.5 Å, with a dipole correction. Its k-mesh is 2×2 shifted for structures and 3×3 shifted for energies, which are extrapolated from a Gaussian smearing of 0.2 eV. Each energy had a search for lower electronic states. rev-vdW-DF2's also tested for a magnet, and the other methods have spin only where it found one. In a bond or a structure the slab's atoms are marked (s) and the layer's (l), and z is from the slab's highest atom under the layer alone. Atoms count as bonded within 1.22 times the sum of their covalent radii plus 0.1 Å, and hollows of different stacking aren't told apart. Wavenumbers are with the slab held still, so by the reduced mass the stretch of a bond to one of its atoms is too low, by up to about half where that atom is much the lighter. The layer is held still too, so the stretch of a heavy atom's bond to one of its light atoms can be several times too low. The layer's copies are spectators, and whatever the equation names is added to them. Every structure has that same count, which stay whole on the slab but are arranged anew, and its energy is taken against the layer alone, as its own search arranged it, which needn't be the lowest way. What is added can squeeze the spectators into the rest of a small cell, which can cost more than on a wide face at this coverage. Only a metal atom that is added, bare or in a complex, may bond to spectators, and not if one of its ligands is their like. Any other bond to one counts as another species, and so as another step. Whether such a layer would form, or last at a process's temperature, isn't tested here. Each reactant and product is at its lowest found, in a cell of its own with the whole layer. But Ni(tmeda)Cl2* was sought by landing the free molecule, so a lower form may lie behind a barrier. A path may pass through such a form, and the values still count from the given one.", "the_layer_alone_in_rev-vdW-DF2": {"copies_by_their_bonds": {"N to 1 Si": 4}}, "search": "The learned potential PET-MAD began 18 scans and 40 guesses with the bonds half made, tried tops in 112 further arrangements of the spectators, and refined the lowest. DFT tried 1 of its lowest paths, and a lower one may exist. Moves between sites, of the spectators too, are taken to be faster than the step.", "known_errors": ["Against 15 barriers of small molecules on Ru, Rh, Ir and NiAl, derived from measurements (three are those of functionals that match molecular beams, one of them RPBE), the mean absolute error was 0.41 eV (46% of the mean size) in rev-vdW-DF2, 0.50 (55%) in r²SCAN+rVV10, 0.35 (39%) in optB88-vdW and 0.16 (18%) in RPBE. On average rev-vdW-DF2 put the 7 from the gas 0.56 eV (77%) too low, the 5 splittings on the surface 0.29 eV (31%) too low and the 3 recombinations 0.28 eV (22%) too high. In rev-vdW-DF2, 29 differences between them of over 0.2 eV (0.87 on average) were 58% off, and 86% had the right sign. So rev-vdW-DF2 missed our pass mark (0.2 eV and 25%, with differences under 50% off and 85% right in sign). RPBE met it. Trends between faces are barely tested. No measured case had a halogen, a precursor or a large ligand, or was on Mo or a silicide.", "In all 26 whole reactions that were checked against tabulated enthalpies (of metal halides, carbonyls and RuO₄), all four methods put the way from the gaseous precursor to the film too far uphill, by a mean 1.6 to 1.9 eV a molecule (47% to 57% of the mean size). Their spread doesn't show this error, and how it's shared among the steps is unknown.", "That check is of clean faces. Among spectators only two values were checked, water's binding among O on Ru and CO's barrier to burning among O on Rh (with 0.44 of a layer, against the measured 0.5), and the mean absolute error was 0.18 eV (20% of the mean size) in rev-vdW-DF2, 0.33 (37%) in r²SCAN+rVV10, 0.18 (21%) in optB88-vdW and 0.27 (30%) in RPBE. These are too few for a pass.", "A lower arrangement may exist. A fragment that is no step's reactant has seldom had such a start.", "Of 161 random states and tops on covered faces, a search twice as long from another seed found one lower by over 0.1 eV for 29 (18%), by 1.12 eV at most, and only a higher one for 25. It found one for 1 of the 2 that had none.", "In 14 random cases with no spin in the narrower cells, VASP's r²SCAN+rVV10 gave the saddles' heights over their two ends within 0.008 eV of this program's on average (1.0% of their mean size), and 0.04 eV at worst."], "outcome": "The top is a saddle that was converged on DFT's forces, with a negative curvature along its mode. DFT relaxations from its two sides gave the structures before and after it. Those could stop at 0.05 eV/Å, so either may be a shelf and no true minimum.", "top_above_the_reactants_eV": {"covered": {"rev-vdW-DF2": 1.2, "optB88-vdW": 1.29}, "clean": {"r²SCAN+rVV10": 1.73, "optB88-vdW": 1.75, "RPBE": 1.93}}, "top_above_the_free_molecule_eV": {"covered": {"rev-vdW-DF2": 0.35, "r²SCAN+rVV10": 0.63, "optB88-vdW": 0.18, "RPBE": 2.96, "range": "2.78 eV, 270% of their mean size (0.45 eV without RPBE)", "signs": "agree"}, "clean": {"r²SCAN+rVV10": -0.45, "optB88-vdW": -0.61, "RPBE": 1.44}}, "rise_of_the_top_from_the_clean_face_eV": {"r²SCAN+rVV10": 1.08, "optB88-vdW": 0.79, "RPBE": 1.52, "signs": "agree"}, "rates": {"about": "By transition-state theory, at kT/h over the highest in free energy of the top and the two sides, with no tunnelling, diffusion or count of equivalent paths. Where two fragments meet, a constant is per site, and is to be multiplied by both coverages. The adsorbate's atoms vibrate harmonically on a rigid slab, with imaginary modes and those under 50 cm⁻¹ raised to that, which understates the entropy of what is loosely bound. They leave out the layer's own vibrations and the entropy of its arrangements. The products apart have no energy here, so no rise to them is counted.", "°C": [200, 300, 400], "forward": {"rev-vdW-DF2_zero_point_change_to_the_top_eV": -0.23, "rev-vdW-DF2_prefactor_over_the_top_at_300_°C_per_s": "8.6e+12", "log10_rate_constant_per_s": {"rev-vdW-DF2": [2.4, 4.4, 5.7], "r²SCAN+rVV10": [4.3, 5.9, 7.0], "optB88-vdW": [1.4, 3.5, 5.0], "RPBE": [-6.6, -3.1, -0.6], "range": [10.9, 9.0, 7.6], "range_without_RPBE": [2.9, 2.4, 2.0]}}, "from_the_gas": {"about": "Of an ideal gas that is trapped at every collision, and then either leaves or takes this step, on 15 sites a nm². It assumes a free way to where the path begins, which may be a ready hole in the layer, so the real chance may be orders of magnitude lower.", "collisions_per_site_and_s_at_10_Pa": [5200.0, 4700.0, 4300.0], "log10_chance_per_collision_if_the_way_in_is_free": {"rev-vdW-DF2": [-6.6, -6.1, -5.6], "r²SCAN+rVV10": [-9.6, -8.6, -7.8], "optB88-vdW": [-4.9, -4.6, -4.4], "RPBE": [-34.4, -29.0, -25.2], "range": [29.5, 24.4, 20.8], "range_without_RPBE": [4.7, 4.0, 3.4]}}}, "in_rev-vdW-DF2": {"apart": {"Ni(tmeda)Cl2*": "no bond to the slab"}, "along_the_path": {"before": {"eV_against_the_top_on_the_structures_mesh": -1.21, "parting_C7–H8_Å": 1.1, "bonded": "Cl to 1 Si; Cl to 1 Ni"}, "top": {"eV_against_the_top_on_the_structures_mesh": 0.0, "parting_C7–H8_Å": 1.56, "bonded": "Cl to 1 Si; Cl to 1 Ni"}, "after": {"eV_against_the_top_on_the_structures_mesh": -0.61, "parting_C7–H8_Å": 2.51, "bonded": "H to 1 Ni; Cl to 1 Si; Cl to 1 Ni"}}, "at_the_top": {"bonds_to_the_slab_Å": {"Cl26–Si(s)": [2.25], "Cl27–Ni(s)": [2.36]}, "own_bonds_Å": {"Ni1–N6": 2.09, "C2–N6": 1.46, "Ni1–C7": 1.95, "N6–C7": 1.44, "Ni1–H8": 1.55, "N6–C11": 1.46, "C11–C14": 1.52, "Ni1–N17": 2.22, "C14–N17": 1.47, "N17–C18": 1.47, "N17–C22": 1.47, "Ni1–Cl26": 2.42, "Ni1–Cl27": 2.29}, "bader_charge_e": -0.55, "bader_charges_e": {"Ni1": 0.66, "C2": 0.33, "N6": -1.01, "C7": 0.21, "C11": 0.35, "C14": 0.32, "N17": -0.94, "C18": 0.31, "C22": 0.32, "Cl26": -0.7, "Cl27": -0.57}, "work_function_eV": {"the_layer_alone": 3.89, "with_it": 2.96}, "moment_of_the_cell_μB": 0.97, "wavenumbers_cm-1": "805i 43 54 67 69 82 87 97 109 139 147 164 170 183 190 192 213 233 249 258 291 296 336 372 381 422 432 448 523 571 599 771 781 867 920 946 1007 1016 1031 1039 1057 1083 1103 1131 1139 1158 1215 1231 1247 1268 1277 1342 1365 1390 1399 1413 1417 1424 1425 1429 1433 1443 1448 1455 1461 1586 2858 2864 2866 2874 2875 2934 2964 2978 2982 2996 3012 3030 3039 3040 3049", "to_the_nearest_spectators_Å": ["H4–H(l) 2.10", "Cl26–H(l) 2.64", "Cl26–H(l) 3.10"], "structure_Å": "Ni1 0.00 0.00 2.78; C2 0.65 -3.01 3.34; H3 0.76 -2.99 2.25; H4 1.65 -2.97 3.78; H5 0.15 -3.95 3.64; N6 -0.11 -1.84 3.77; C7 -1.26 -1.47 2.98; H8 -0.82 -0.73 1.68; H9 -1.58 -2.27 2.29; H10 -2.11 -1.13 3.58; C11 -0.21 -1.68 5.22; H12 0.78 -1.93 5.64; H13 -0.94 -2.40 5.65; C14 -0.61 -0.26 5.61; H15 -0.48 -0.14 6.70; H16 -1.67 -0.09 5.38; N17 0.16 0.74 4.86; C18 1.58 0.73 5.26; H19 2.04 -0.23 5.01; H20 1.70 0.93 6.34; H21 2.11 1.50 4.68; C22 -0.40 2.08 5.13; H23 0.17 2.83 4.56; H24 -1.45 2.11 4.80; H25 -0.35 2.33 6.21; Cl26 -0.44 2.21 1.92; Cl27 2.15 0.01 2.00; Si(s) -0.27 1.68 -0.26; Ni(s) 1.77 0.56 -0.25; H(l) 3.44 -4.05 3.58; H(l) -3.06 1.98 1.68; H(l) -2.70 4.33 2.12"}}, "notes": ["Each method takes the free molecule at its own lowest spin, with 0 unpaired electrons in rev-vdW-DF2, but 2 in r²SCAN+rVV10 and 2 in RPBE. On the surface they all began from rev-vdW-DF2's spin, so one that favours another may bind it too weakly, by up to several tenths of an eV.", "Ni(tmeda)Cl2* is bound differently on the clean face (Ni to 1 Si; Cl to 1 Si (×2)), so the two faces' values are of unlike states.", "In RPBE the reactant lies above the free molecule at this structure, so barriers and rates from that state mean little there."], "doubts": ["Some of these results are doubtful; see the notes after them."], "notes_on_the_results": {"doubts": ["In rev-vdW-DF2 1 of 5 starts of Ni(tmeda)Cl2* didn't stay as they were. The lowest of those became Ni(tmeda)Cl* + Cl*, 0.02 eV above the given state, which may be short-lived.", "On PET-MAD 17 of 112 starts of Ni(tmeda)Cl2* on the clean face broke up, so it may split as it lands. Its state is only the lowest that stayed whole."]}, "run_times": ["a search for a fragment's layers with the learned potential PET-MAD (228 atoms): 10,190 s on 16 vCPUs (Intel Xeon).", "anneals by molecular dynamics, and relaxations with a learned potential, and not DFT (156 atoms): 132 s on one shared H100.", "relaxations with a learned potential, and not DFT (156 atoms): 4 s on one shared H100.", "rev-vdW-DF2 relaxation of a slab in our DFT code, 4 runs (156 atoms): 321 to 933 s each on 16 vCPUs (AMD EPYC, Intel Xeon).", "rev-vdW-DF2 single point on a slab in our DFT code, with a search for lower electronic states, 3 runs (156 atoms): 68 to 807 s each on 16 vCPUs (AMD EPYC, Intel Xeon).", "a search for a fragment's poses with the learned potential PET-MAD (147 atoms): 1,884 s on 16 vCPUs (AMD EPYC).", "a search for a step's saddles with the learned potential PET-MAD, 2 runs (147 to 183 atoms): 3,612 to 6,731 s each on 16 vCPUs (AMD EPYC).", "a search for a fragment's poses among spectators with the learned potential PET-MAD (183 atoms): 878 s on 16 vCPUs (AMD EPYC).", "rev-vdW-DF2 search for a saddle and its ends in our DFT code, with the learned potential PET-MAD choosing the steps (183 atoms): 2,255 s on 16 vCPUs (AMD EPYC).", "r²SCAN+rVV10 single point on a slab in our DFT code, with a search for lower electronic states (156 atoms): 366 s on 16 vCPUs (Intel Xeon).", "optB88-vdW single point on a slab in our DFT code, with a search for lower electronic states (156 atoms): 122 s on 16 vCPUs (Intel Xeon).", "RPBE single point on a slab in our DFT code, with a search for lower electronic states (156 atoms): 94 s on 16 vCPUs (Intel Xeon).", "rev-vdW-DF2 single point on a slab in our DFT code, with a search for lower electronic states (183 atoms): 319 s on 32 vCPUs (AMD EPYC).", "r²SCAN+rVV10 single point on a slab in our DFT code, with a search for lower electronic states (183 atoms): 580 s on 32 vCPUs (AMD EPYC).", "optB88-vdW single point on a slab in our DFT code, with a search for lower electronic states (183 atoms): 264 s on 32 vCPUs (AMD EPYC).", "RPBE single point on a slab in our DFT code, with a search for lower electronic states (183 atoms): 234 s on 32 vCPUs (AMD EPYC).", "rev-vdW-DF2 force constants of an adsorbate by finite differences in our DFT code, 5 runs (183 atoms): 1,888 to 6,188 s each on 16 vCPUs (AMD EPYC, Intel Xeon)."]}